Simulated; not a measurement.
{"formula": "Y(SeO3)F", "space_group": "P2_1/m", "property": "spin–orbit splittings at the band edges", "method": {"name": "r²SCAN with spin–orbit coupling", "program": "dft", "known_error": "In our tests on 11 semiconductors with no atom heavier than tellurium, r²SCAN's split-off energies were typically 5% under the measured ones (in Carrier and Wei, arXiv:cond-mat/0403409), while its gaps are usually too narrow, and its spin splittings have had only one test against measurement (Sakano et al., arXiv:1205.3005)."}, "notes": ["The bands, and so the gap, were made self-consistent with spin–orbit coupling, with no atom moved.", "The crystal has an inversion, which with time reversal keeps every level twofold, so no band's spins are split.", "Coordinates of k are in the reciprocal axes of the conventional cell.", "The remaining notes are on the crystal's structure and ground state.", "A real form can lie above another if it is made at high pressure or temperature. DFT can also misrank two forms, as r²SCAN puts rutile above anatase, and hcp Co above bcc.", "The gap in r²SCAN is typically 20 to 30% too narrow, by our tests."], "caution": "The crystal's structure or ground state is in some doubt; see the notes after the results.", "structure": {"cell": {"a": 4.387, "b": 7.012, "c": 6.562, "beta": 95.68}, "sites": [["Y", "2e", 0.0401, 0.25, 0.1326], ["Se", "2e", 0.8175, 0.25, 0.6482], ["O", "2e", 0.0781, 0.25, 0.4797], ["O", "4f", 0.0566, 0.5741, 0.1808], ["F", "2e", 0.5396, 0.25, 0.1411]], "relaxed_in": "r²SCAN", "starting_structure": "a calculated one from the Materials Project"}, "values": {"r²SCAN_gap_without_the_coupling_eV": 4.45, "r²SCAN_gap_with_the_coupling_eV": 4.45, "valence_top_at": "near k = (0.5, 0.1, 0)", "conduction_bottom_at": "zone-boundary point k = (0.5, 0, −0.5)", "valence_spin_splitting_meV": 0, "valence_spin_splitting_coefficient_α_eV_Å": 0, "conduction_spin_splitting_meV": 0, "conduction_spin_splitting_coefficient_α_eV_Å": 0}, "ground_state": {"method": "r²SCAN", "program": "dft", "energy_above_hull_meV_per_atom": 11, "magnetic_order": "none"}, "notes_on_the_results": {"notes": ["Without the coupling, neither edge is a threefold level that lies clear of the other bands, so no split-off energy is given.", "The remaining notes are on the crystal's structure and ground state.", "Another structure of this formula, one from the Materials Project in space group P2_1/c, lies 7 meV per atom below the crystal."]}, "run_times": {"this_property": ["r²SCAN+SOC single point with band energies (12 atoms, 48 k-points, with a search for the band edges): 3.9 min on 16 vCPUs (AMD EPYC)."]}}